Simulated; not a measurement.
{"formula": "Cr4Mn5", "space_group": "I4/mmm", "property": "relaxed structure and formation energy", "method": {"name": "r²SCAN", "program": "dft", "known_error": "On magnetic metals in our tests, it missed measured formation enthalpies by 0.08 eV per atom and volumes by 2% on average. Its competing phases and elements may have used any of our builds. Put on one zero, their energies agreed within 0.13 meV per atom in nine of ten, but about one magnetic run in fifty ended in another state."}, "notes": ["A learned potential took the relaxation's first steps, and DFT finished it. No distortion of lower symmetry was looked for, except any that an order of spins or orbitals brings, so the crystal may be unstable against one.", "The hull is built from a list of measured and predicted phases of these elements, in the same method. Most of those were relaxed by a learned potential and then loosely by DFT, which in a few left the potential's cell as it was.", "In our tests the cohesive energies of 22 transition metals missed by 0.4 eV per atom on average, and a compound carries its elements' errors in proportion.", "The states at the Fermi level are averaged over about 0.1 eV.", "A label such as Mn1 counts that element's sites, in the structure's order.", "The formation energy is relative to antiferromagnetic bcc Cr and antiferromagnetic δ-Mn (lower in r²SCAN than its usual form).", "Our list of phases has no other structure of this formula, so none was compared.", "r²SCAN puts the magnetic metals Cr, Fe and Co too low in energy beside many of their compounds, so one that has been made can seem unstable, most of all where that element is among its competing phases. In our tests, the formation energies of CoSb, Co₂P, Zr₂Co, HfCo₂, FeGe, FeSi and Cr₃Si lay about 0.1 to 0.2 eV per atom above measured ones, but those of Pt's alloys with Cr or Fe (CrPt₃, FePt, FePt₃ and Fe₃Pt) lay about as far below.", "r²SCAN can give a metal moments that are too large, or that the real one lacks, and can choose the wrong order.", "r²SCAN's large moments on Cr or Mn made several metals' volumes over 5% too large in our tests."], "caution": "Some of these results are doubtful; see the notes after them.", "structure": {"cell": {"a": 9.266, "c": 2.989}, "sites": [["Cr", "8i", 0.3346, 0, 0], ["Mn", "2a", 0, 0, 0], ["Mn", "8h", 0.3323, 0.3323, 0]], "relaxed_in": "r²SCAN", "before_relaxation": {"source": "a calculated one from the Alexandria database", "space_group": "I4/mmm", "cell": {"a": 8.452, "c": 2.838}, "sites": [["Cr", "8i", 0.3324, 0, 0], ["Mn", "2a", 0, 0, 0], ["Mn", "8h", 0.333, 0.333, 0]]}}, "values": {"formation_energy_eV_per_atom": 0.03, "energy_above_hull_meV_per_atom": 30, "cohesive_energy_eV_per_atom": 3.31, "band_gap_eV": 0.0, "states_at_fermi_level_per_eV_per_atom": 0.68, "unenhanced_sommerfeld_coefficient_mJ_per_K2_per_mol_of_atoms": 1.61, "density_g_per_cm3": 6.25, "volume_Å3_per_atom": 14.26, "magnetic_order": "antiferromagnetic", "kind_of_order_is_decided_in_this_method": true, "net_moment_μB_per_formula_unit": 0.0, "dimensions_of_bonding": 3, "is_polar": false, "nearest_neighbours_Å": {"Cr–Cr": 2.63, "Mn–Mn": 2.63}, "neighbours": {"Cr": "7 Cr (4 at 2.63, 2 at 2.99 and 1 at 3.06 Å) and 7 Mn (4 at 2.65, 2 at 3.08 and 1 at 3.10 Å)", "Mn1": "10 Mn (8 at 2.66 and 2 at 2.99 Å) and 4 Cr at 3.10 Å", "Mn2": "8 Mn (4 at 2.63 to 2.66 and 4 at 2.99 to 3.11 Å) and 6 Cr (4 at 2.65 and 2 at 3.08 Å)"}, "lowest_mixture_of_other_formulas": [{"formula": "Mn", "share_of_atoms": 0.556}, {"formula": "Cr", "share_of_atoms": 0.444}], "energy_above_that_mixture_meV_per_atom": 30}, "notes_on_the_results": {"notes": ["In a separate calculation of its elastic constants at 0 K, a strain lowered the structure's energy, so it came out mechanically unstable. These values are for it undistorted."]}, "run_times": {"relaxation_and_ground_state": ["The learned potential PET-OMat, first guess at the structure, which DFT may not use (9 atoms): 11 s on 4 vCPUs (AMD EPYC).", "r²SCAN single point, 5 runs (9 atoms, spin-polarised): from 4.4 min (96 k-points) to 11 min (375 k-points, light settings) on 4 vCPUs, summing to 32 min.", "r²SCAN relaxation, 12 runs (spin-polarised): from 12 s (18 atoms, 144 k-points, 7 steps) to 1.9 min (9 atoms, 375 k-points, 10 steps) on 16 vCPUs, summing to 5.8 min.", "r²SCAN single point, 46 runs: from 9 s (9 atoms, 375 k-points, light settings) to 3.7 min (9 atoms, 375 k-points, spin-polarised, light settings) on 4 vCPUs, summing to 33 min.", "r²SCAN single point, 26 runs (spin-polarised): from 8 s (18 atoms, 160 k-points, light settings) to 52 s (18 atoms, 352 k-points) on 16 vCPUs, summing to 9.1 min.", "r²SCAN single point with band energies (18 atoms, 352 k-points, bands at 114 k-points, spin-polarised): 42 s on 16 vCPUs (Intel Xeon).", "Together these used 8.5 vCPU-hours."]}}